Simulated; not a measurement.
{"formula": "As2SeS2", "space_group": "P2_1/c", "property": "point defect", "of": {"defect": "S on Se's site"}, "method": {"name": "HSE06 supercell at one k-point, with the atoms held where r²SCAN+rVV10 left them after a search in PBEsol, and corrected for its size", "program": "VASP 6.6.1, with our DFT code for the band gap and the permittivities, and pydefect 0.10.1 for the correction"}, "notes": ["Charges from +2 to −2 were calculated, in a supercell of 60 atoms whose images lie 9.5 Å apart. There, at one mean-value k-point, away from Γ, VASP relaxed 17 defect structures with PBEsol, and then, with r²SCAN+rVV10, the best at each charge that the defect held. A relaxation stops, often at its first step in the second functional, once it is predicted to gain under 4 meV more in the first or 8 meV in the second, and that gain is counted. One that runs out of steps may have up to 50 meV left. The size correction (after Kumagai and Oba) uses a static permittivity of 7.8 to 15.4 by axis.", "An electron that might trap itself beside it wasn't sought. Only the nearest neighbours are listed, so longer bonds may be left out.", "The remaining notes are on the crystal's structure and ground state.", "The gap in r²SCAN+rVV10 is typically 20 to 30% too narrow, by our tests."], "caution": "The crystal's structure or ground state is in some doubt; see the notes after the results.", "structure": {"cell": {"a": 4.483, "b": 9.459, "c": 11.922, "beta": 107.48}, "sites": [["As", "4e", 0.053, 0.1288, 0.2786], ["As", "4e", 0.288, 0.673, 0.9832], ["Se", "4e", 0.1803, 0.0825, 0.6633], ["S", "4e", 0.0603, 0.7044, 0.5987], ["S", "4e", 0.3688, 0.6313, 0.3831]], "relaxed_in": "r²SCAN+rVV10", "starting_structure": "a calculated one from the Materials Project"}, "values": {"host_band_gap_eV": 1.79, "stable_charges": [0], "transition_levels": []}, "ground_state": {"method": "r²SCAN+rVV10", "program": "our DFT code", "energy_above_hull_meV_per_atom": 20, "magnetic_order": "none"}, "notes_on_the_results": {"notes": ["VASP then ran HSE06 on two of the defect's structures and on the perfect cell, with the atoms held. Those are the states that were stable in r²SCAN or might become so, and the hybrid hasn't tested any other charge. The valence-band top is the perfect cell's highest level, moved by r²SCAN's step from its k-point to the true top, and the gap of 1.8 eV is HSE06's by our DFT code.", "The defect is neutral at every Fermi level, with no level found in the gap. No positive state was found to be stable in the gap (though the crossing (+2/0) lies only 0.15 eV inside the valence band). No negative state was found to be stable in the gap.", "Counting from the valence-band top, the study from r²SCAN+rVV10's energies, in the same gap, has no level in the gap.", "At a charge of 0, it has 2 As at 2.31 Å, where Se had 2 As at 2.45 Å.", "The remaining notes are on the crystal's structure and ground state.", "The crystal's relaxation moved far from the starting structure.", "The crystal lies 20 meV per atom above another structure of this formula, one from our own calculations in space group P2_1/c too but with its atoms arranged differently."], "on_the_method": {"known_error": "This sort of defect wasn't checked systematically, but donors' levels deeper than 0.1 eV were 0.3 eV from measured ones on average, and anion vacancies' 0.5 eV."}}, "run_times": {"this_property": ["Our DFT code, r²SCAN single point (20 atoms, 20 k-points): 13 s on 4 vCPUs (AMD EPYC).", "Our DFT code, r²SCAN single point (20 atoms, 84 k-points): 14 s on 16 vCPUs (AMD EPYC).", "Our DFT code, r²SCAN single point with band energies, 2 runs (20 atoms, 20 k-points): 9 s (bands at 19 k-points) and 15 s (bands at 63 k-points) on 16 vCPUs (AMD EPYC).", "Our DFT code, HSE06 single point with band energies (20 atoms, 45 k-points, bands at 2 k-points): 3.9 min on 32 vCPUs (AMD EPYC).", "Our DFT code, r²SCAN single point with band energies (20 atoms, 48 k-points, bands at 4 k-points): 9 s on 16 vCPUs (AMD EPYC).", "Our DFT code, r²SCAN DFPT Γ-point phonons, permittivity and Born charges with their ground state (20 atoms, 48 k-points, further k-points of its own for the field's response): 2.5 min on 16 vCPUs (AMD EPYC).", "pydefect, finite-size charge corrections, 16 runs: 2 to 3 s each on 4 vCPUs, summing to 42 s.", "Its runs, timed or not, include those on the perfect crystal, and the semilocal search for the defect's structures."]}}